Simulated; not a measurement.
{"formula": "EuMg5Bi2Sb2", "space_group": "P-3m1", "property": "orbital make-up of the electronic states", "method": {"name": "r²SCAN+rVV10, with Löwdin's projections of the states", "program": "our DFT code", "known_error": "In our tests on 61 crystals, our DFT code and VASP agreed within 0.05 eV on a centre and 1 point on a share nine times in ten, but another choice of orbitals often changes a share by 10 to 60% of itself, and typically moves a centre by 0.1 eV, or by 0.3 for an early metal's d and 0.7 for a metal's p."}, "notes": ["Our DFT code projects the states on free atoms' orbitals, made orthogonal by Löwdin's method, and our own script averages over energy, so counts and shares are approximate.", "A shell's centre is the mean energy of the middle 80% of its filled states, over all its element's atoms, and its marks are the means around their 10% and 90% points. Its count includes its share of the bonds, so a formally empty shell has one too.", "Energies are from the Fermi level, and states are counted down to −12 eV, or −17 for Eu 5d, Bi 6s, Bi 6p, Sb 5s and Sb 5p. A shell may have gaps between its marks, so its centre is a mean and needn't be a level. Weight in a distant band can pull a mark far out, and the centre too.", "Densities of states are of both spins, and are converged to about 5%, except beside narrow peaks and in dips. Those at the Fermi level are averaged over about 0.1 eV, so beside a steep edge they take in its tail.", "The rest of the states lies in shells that aren't named, such as most elements' outer s, or in no orbital, as between the atoms. Most metals' empty p shells aren't projected on, so their neighbours' counts and shares take in part of that weight.", "The d shell of Eu is wide enough to take in part of the neighbours' states, so its weight in the filled states and at the Fermi level can be too high.", "These states are calculated without spin–orbit coupling, which would split Bi 6p, Eu 4f and Sb 5p.", "The remaining notes are on the crystal's structure and ground state.", "r²SCAN can make the volume of a compound of divalent Eu 5% too small."], "caution": "Some of these results are doubtful; see the notes after them.", "structure": {"cell": {"a": 4.664, "c": 15.036}, "sites": [["Eu", "1a", 0, 0, 0], ["Mg", "1b", 0, 0, 0.5], ["Mg", "2d", "1/3", "2/3", 0.1907], ["Mg", "2d", "1/3", "2/3", 0.6795], ["Bi", "2d", "1/3", "2/3", 0.3907], ["Sb", "2d", "1/3", "2/3", 0.8718]], "relaxed_in": "r²SCAN+rVV10", "starting_structure": "a calculated one, made by putting other elements into a structure from the Materials Project or the Crystallography Open Database and relaxing it with the learned potential PET-OMat"}, "values": {"filled_shells": {"Eu 5d": {"electrons_per_atom": 1.5, "centre_eV": null, "lower_mark_eV": null, "upper_mark_eV": -1.5}, "Eu 4f": {"electrons_per_atom": 6.9, "centre_eV": -0.24, "lower_mark_eV": -0.3, "upper_mark_eV": -0.2}, "Bi 6s": {"electrons_per_atom": 1.9, "centre_eV": -11.3, "lower_mark_eV": -11.8, "upper_mark_eV": -8.9}, "Bi 6p": {"electrons_per_atom": 4.9, "centre_eV": -2.76, "lower_mark_eV": -4.7, "upper_mark_eV": -1.3}, "Sb 5s": {"electrons_per_atom": 1.6, "centre_eV": -9.78, "lower_mark_eV": -10.1, "upper_mark_eV": -8.1}, "Sb 5p": {"electrons_per_atom": 4.5, "centre_eV": -2.84, "lower_mark_eV": -4.4, "upper_mark_eV": -1.6}}, "states_at_the_fermi_level_per_eV_per_atom": 0.056, "mean_states_per_eV_per_atom_in_ranges_from_the_fermi_level": {"−1.5 to 0 eV": 0.63, "−0.3 to 0 eV": 2.3, "0 to 0.3 eV": 0.04, "0 to 1.5 eV": 0.26}, "shares_at_the_fermi_level_percent": {"Eu 4f": 85, "Sb 5p": 7, "Eu 5d": 3, "Bi 6p": 2, "the rest": 4}, "states_at_the_fermi_level_per_eV_per_atom_of_its_element": {"Eu 5d": 0.017, "Eu 4f": 0.47, "Bi 6s": 0.0, "Bi 6p": 0.005, "Sb 5s": 0.0, "Sb 5p": 0.019}}, "ground_state": {"method": "r²SCAN+rVV10", "program": "our DFT code", "energy_above_hull_meV_per_atom": 0, "magnetic_order": "ferromagnetic", "kind_of_order_is_decided_in_this_method": false}, "notes_on_the_results": {"notes": ["Part of Eu 5d lies far down, among the s bands, which pull its lower mark down to −9.8 eV, and can pull its centre too, which comes out at −3.82 eV, so neither is given as a value.", "Averaged over about 0.1 eV, the curve that gives the ranges' means has 0.121 at its own Fermi level, so the figures at the Fermi level depend much on how the states are smeared and sampled.", "Within 1.5 eV of the Fermi level the density of states, per eV and atom and averaged over about 0.1 eV, is highest (3.44) at −0.25 eV. It stays above half of that from −0.33 to −0.12 eV. Unaveraged, it is under 0.002, as in a gap or a very light band, from about −0.58 to −0.33 eV.", "The remaining notes are on the crystal's structure and ground state.", "The magnetic order is undecided, since the lowest states are too close to rank with confidence.", "r²SCAN puts europium's filled 4f states too high, which often closes a gap, and then makes its magnetic order unreliable. In that functional the crystal's electrons nearly fill whole bands, so the real one may well be a semiconductor.", "Spin–orbit coupling takes the ground state's density of states at the Fermi level from 0.06 to 0.20 per eV per atom.", "r²SCAN+rVV10 can choose the wrong magnetic order in a metal."]}, "run_times": {"this_property": ["Our DFT code, r²SCAN+rVV10 single point with density of states (10 atoms, 243 k-points, 1,280-point k-mesh for the density of states, spin-polarised): 75 s on 16 vCPUs (Intel Xeon)."]}}